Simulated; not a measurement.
{"formula": "GaAl2Sb3", "space_group": "Cc", "property": "Seebeck coefficient against doping and temperature", "of": {"carriers": "holes"}, "method": {"name": "Boltzmann equation at a constant relaxation time, on r²SCAN's bands with spin–orbit coupling and without rVV10", "program": "The DFT code and BoltzTraP2 26.3.1"}, "notes": ["BoltzTraP2 interpolated the bands from 721 k-points that symmetry leaves distinct, and misses further points near the edges by about 2 meV.", "Each mass is that of one parabolic band with as many holes and the same conductivity or Seebeck coefficient. Those are of the holes alone, and count the undoped crystal's own among them.", "The values without an axis are for grains of all orientations side by side. In so low a symmetry the axes are the conductivity's principal ones, which are found anew at each doping and temperature.", "While one sign of carrier conducts, the coefficient depends on how the relaxation time changes with energy, and not on its length. The second set of values has scattering in proportion to the density of states, which in doped crystals missed measurements by more, nearly always falling short, and sometimes had the wrong sign.", "Doping only moves the Fermi level in the static crystal's bands, which is crude at 10²¹ per cm³. Phonon drag and polarons are left out, and whether the crystal can be so doped or so heated isn't calculated.", "The remaining notes are on the crystal's structure and ground state.", "The gap in r²SCAN+rVV10 is typically 20 to 30% too narrow, by our tests.", "With spin–orbit coupling a gap in r²SCAN+rVV10 is usually too narrow, so it needn't be nearer the real one than the gap without."], "caution": "Some of these results are doubtful; see the notes after them.", "values": {"net_doping_per_cm3": [1e+18, 1e+19, 1e+20, 1e+21], "seebeck_coefficient_microvolt_per_K": {"300 K": [418, 227, 81, 28], "600 K": [518, 322, 149, 55], "900 K": [553, 385, 203, 80]}, "seebeck_coefficient_with_scattering_by_density_of_states_microvolt_per_K": {"300 K": [350, 170, 42, 10], "600 K": [450, 256, 90, 18], "900 K": [500, 311, 132, 28]}, "seebeck_coefficient_by_axis_microvolt_per_K": {"best conducting": {"300 K": [413, 223, 80, 30], "600 K": [514, 319, 147, 57], "900 K": [553, 382, 200, 82]}, "second": {"300 K": [418, 228, 82, 28], "600 K": [519, 324, 150, 56], "900 K": [557, 386, 204, 82]}, "third": {"300 K": [423, 230, 83, 27], "600 K": [520, 325, 151, 53], "900 K": [549, 388, 205, 77]}}, "conductivity_over_relaxation_time_1e18_per_ohm_m_s": {"300 K": [0.077, 0.77, 7.0, 53], "600 K": [0.072, 0.72, 6.7, 52], "900 K": [0.069, 0.66, 6.3, 51]}, "conductivity_over_relaxation_time_by_axis_1e18_per_ohm_m_s": {"best conducting": {"300 K": [0.083, 0.82, 7.2, 54], "600 K": [0.075, 0.74, 6.8, 53], "900 K": [0.07, 0.68, 6.4, 52]}, "second": {"300 K": [0.076, 0.76, 7.1, 53], "600 K": [0.071, 0.71, 6.7, 53], "900 K": [0.069, 0.66, 6.4, 52]}, "third": {"300 K": [0.073, 0.73, 6.9, 52], "600 K": [0.07, 0.69, 6.6, 51], "900 K": [0.068, 0.65, 6.3, 50]}}, "undoped_seebeck_coefficient_microvolt_per_K": {"600 K": -172, "900 K": -121}, "undoped_seebeck_coefficient_with_scattering_by_density_of_states_microvolt_per_K": {"600 K": 561, "900 K": 374}, "undoped_seebeck_coefficient_by_axis_microvolt_per_K": {"best conducting": {"600 K": -307, "900 K": -216}, "second": {"600 K": -76, "900 K": -67}, "third": {"600 K": -109, "900 K": -62}}, "undoped_conductivity_over_relaxation_time_1e18_per_ohm_m_s": {"600 K": 0.00029, "900 K": 0.018}, "undoped_conductivity_over_relaxation_time_by_axis_1e18_per_ohm_m_s": {"best conducting": {"600 K": 0.00033, "900 K": 0.02}, "second": {"600 K": 0.00028, "900 K": 0.017}, "third": {"600 K": 0.00027, "900 K": 0.017}}, "undoped_carriers_of_each_sign_per_cm3": {"600 K": 1800000000000000.0, "900 K": 1.2e+17}, "fermi_level_below_the_valence_band_top_eV": {"300 K": [-0.05, 0.01, 0.13, 0.46], "600 K": [-0.17, -0.05, 0.11, 0.45], "900 K": [-0.32, -0.14, 0.07, 0.44]}, "conductivity_mass_in_electron_masses": {"300 K": [0.36, 0.37, 0.4, 0.53], "600 K": [0.39, 0.39, 0.42, 0.54], "900 K": [0.42, 0.42, 0.44, 0.55]}, "seebeck_mass_in_electron_masses": {"300 K": [0.56, 0.56, 0.61, 0.94], "600 K": [0.6, 0.61, 0.65, 0.93], "900 K": [0.66, 0.67, 0.71, 0.93]}, "highest_power_factor_over_relaxation_time_1e10_W_per_m_K2_s": {"300 K": 5.0, "600 K": 16, "900 K": 33}, "doping_at_that_power_factor_per_cm3": {"300 K": 4e+19, "600 K": 7e+20, "900 K": 7e+20}, "seebeck_coefficient_at_that_power_factor_microvolt_per_K": {"300 K": 127, "600 K": 65, "900 K": 94}, "with_a_coefficient_of_at_least_100_microvolt_per_K": {"highest_power_factor_over_relaxation_time_1e10_W_per_m_K2_s": {"600 K": 16, "900 K": 33}, "doping_at_that_power_factor_per_cm3": {"600 K": 3e+20, "900 K": 6e+20}, "seebeck_coefficient_at_that_power_factor_microvolt_per_K": {"600 K": 101, "900 K": 100}}, "gap_of_these_bands_eV": 1.08}, "structure": {"cell": {"a": 7.518, "b": 13.024, "c": 7.519, "beta": 109.38}, "sites": [["Ga", "4a", 0, 0.0828, 0], ["Al", "4a", -0.0003, 0.2496, 0.5], ["Al", "4a", 0.0005, 0.4165, 1.0003], ["Sb", "4a", 0.1244, 0.0826, 0.3736], ["Sb", "4a", 0.1244, 0.2489, 0.8752], ["Sb", "4a", 0.1266, 0.4166, 0.3756]], "relaxed_in": "r²SCAN+rVV10", "starting_structure": "a calculated one from the Alexandria database"}, "ground_state": {"method": "r²SCAN+rVV10", "program": "dft", "energy_above_hull_meV_per_atom": 3, "magnetic_order": "none"}, "notes_on_the_results": {"notes": ["The undoped crystal's own electrons and holes change the coefficient by 10 μV/K or more up to 10¹⁸ per cm³ at 900 K, and the second set's often at heavier doping and lower temperature too. Those values hang on the gap, and on giving electrons and holes the same relaxation time. r²SCAN usually makes a gap too narrow. HSE06 gives these bands a gap of 1.35 eV.", "The bands have a gap of 1.08 eV, against a gap of 1.29 eV without spin–orbit coupling.", "Within 0.3 eV of their top, the valence bands have maxima at Γ (one valley, shared by 2 bands).", "The undoped values hang on the gap, and the coefficient above all on the assumption that electrons and holes have the same relaxation time. At 600 and 900 K the two sets disagree even in its sign, so the bands alone don't settle it. At 600 K they hold only for a perfect crystal, since a real one's defects can outnumber so few carriers. At 600 K the coefficient can be tens of μV/K off, since the sums count no state over 18 kT from the Fermi level. At 300 K the gap is too wide for the sums to give them.", "The highest power factor is sought among the dopings of 10¹⁷ to 10²¹ per cm³ that give the coefficient the carriers' own sign, and leave the Fermi level within 0.5 eV of the gap. At 600 and 900 K its coefficient is under 100 μV/K in size, so the carriers' own conduction of heat would leave a poor thermoelectric."], "on_the_method": {"known_error": "In our only tests with gaps over 1 eV in r²SCAN, on three oxides and TiCoSb, whose gaps reach 2.2 eV, it fell short of all 14 measured coefficients, typically by a third."}}, "run_times": {"this_property": ["r²SCAN single point, 2 runs (12 atoms): 10 s (3×3×3 k-mesh) and 43 s (5×5×5 k-mesh) on 4 vCPUs.", "r²SCAN single point with band energies (12 atoms, 3×3×3 k-mesh, bands at 76 k-points): 12 s on 16 vCPUs (Intel Xeon).", "r²SCAN single point with band energies, 3 runs (12 atoms, 3×3×3 k-mesh): from 11 s (bands at 9 k-points) to 19 s (bands at 28 k-points) on 4 vCPUs (AMD EPYC), summing to 47 s.", "r²SCAN+SOC single point with band energies, 4 runs (12 atoms, 3×3×3 k-mesh): from 33 s (bands at 39 k-points) to 2.9 min (bands at 244 k-points) on 16 vCPUs (AMD EPYC), summing to 8.8 min.", "BoltzTraP2, band interpolation and Boltzmann transport (12 atoms, 22 bands, 721 irreducible k-points): 37 s on 4 vCPUs (AMD EPYC).", "BoltzTraP2, band interpolation and search for valleys (12 atoms, 22 bands, 721 irreducible k-points): 28 s on 4 vCPUs (AMD EPYC).", "Together these used 2.6 vCPU-hours."]}}